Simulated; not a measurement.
{"formula": "Hg2Zn2O2(SeO4)2·H2O", "space_group": "Pbcm", "property": "refractive index and optical absorption", "method": {"name": "r²SCAN by independent particles, moved to HSE06's gap, without excitons, local fields, phonons or spin–orbit coupling", "program": "dft", "known_error": "In our tests on 54 crystals with direct gaps over 1.2 eV, it missed the refractive index measured below the gap by 3% on average, while Abbe numbers were about a quarter too high, and absorption near the edge was often only half the measured."}, "notes": ["If p, d or f levels of Hg form a band edge, spin–orbit coupling mixes them, which can brighten a weak or forbidden transition, though not one that parity forbids, and can shrink the spread between polarisations.", "The onsets share the error of HSE06's gap. In our tests on 31 oxides and halides of Zn, Cd, Ga, In, Ge, Sn or Sb, HSE06's gap was nearly always narrower than the measured one, by 0.55 eV on average.", "The remaining notes are on the crystal's structure and ground state.", "The gap of an oxide of Zn, Cd, In or tetravalent Sn in r²SCAN is often half the real one."], "structure": {"cell": {"a": 6.205, "b": 11.44, "c": 13.397}, "sites": [["Hg", "4d", 0.0284, 0.1731, 0.25], ["Hg", "4d", 0.2931, 0.9225, 0.25], ["Zn", "8e", 0.4746, 0.6707, 0.1311], ["H", "8e", 0.2092, 0.6923, 0.5287], ["Se", "8e", 0.2278, 0.0875, 0.5756], ["O", "4c", 0.6892, 0.25, 0], ["O", "4d", 0.2782, 0.7381, 0.25], ["O", "4d", 0.3342, 0.1035, 0.25], ["O", "8e", 0.0151, 0.6354, 0.5999], ["O", "8e", 0.2423, 0.5478, 0.1177], ["O", "8e", 0.2847, 0.0945, 0.0442], ["O", "8e", 0.4004, 0.1656, 0.6414]], "relaxed_in": "r²SCAN", "starting_structure": "a measured one from the Crystallography Open Database"}, "values": {"refractive_index_at_long_wavelengths": 1.87, "electronic_permittivity": 3.51, "refractive_index_at_589_nm": 1.91, "refractive_index_at_589_nm_by_polarisation": {"along a": 1.94, "along b": 1.93, "along c": 1.86}, "birefringence_at_long_wavelengths": 0.07, "birefringence_at_589_nm": 0.076, "abbe_number": 34, "onset_of_direct_absorption_at_1_per_μm_eV": 4.24, "onset_above_band_gap_eV": 0.87, "onset_of_direct_absorption_at_10_per_μm_eV": 5.16, "direct_absorption_at_589_nm_per_μm": 0, "efficiency_of_an_ideal_solar_cell_0.5_μm_thick_by_direct_absorption_percent": 0.1}, "ground_state": {"method": "r²SCAN", "program": "dft", "energy_above_hull_meV_per_atom": 0, "magnetic_order": "none"}, "notes_on_the_results": {"notes": ["Every transition is moved up by 1.32 eV, which makes the least direct gap 3.50 eV, as in HSE06. The band gap in HSE06 is 3.37 eV, and without phonons nothing is absorbed between the two.", "The transition across r²SCAN's least direct gap, at Γ, is weak: its Kane energy 2|p|²/m is 0.03 eV, as a mean over polarisations (0.00 along a, 0.00 along b and 0.08 along c). The first transition at that point whose mean Kane energy is 1 eV or more lies 1.31 eV higher.", "Direct absorption that is under 1 per μm, but can still matter in a thick piece, begins at the least direct gap of 3.50 eV.", "Some polarisation reaches 1 per μm at 4.07 eV, and at 4.43 eV all of them do, a spread of 0.36 eV. By axis, it is first reached at 4.40 eV along a, 4.43 eV along b and 4.07 eV along c.", "Up to 11 eV, the mean ε₂, smoothed by 0.1 eV, has peaks of 3.1 at 6.9 eV and 3.9 at 9.8 eV."]}, "run_times": {"this_property": ["HSE06 single point with band energies (76 atoms, 8 k-points, bands at 5 k-points): 77 s on 32 vCPUs (Intel Xeon).", "r²SCAN single point with independent-particle optics (76 atoms, 24 k-points, 12-point k-mesh for the optics, 538 bands, k·p interpolation between the k-points): 3.7 min on 16 vCPUs (Intel Xeon).", "r²SCAN single point with independent-particle optics (76 atoms, 24 k-points, 1 k-point for the optics, 104 empty bands): 41 s on 16 vCPUs (AMD EPYC).", "Together these used 1.8 vCPU-hours."]}}